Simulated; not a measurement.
{"formula": "YPdGa6", "space_group": "P4/mmm", "property": "Bader charges", "method": {"name": "r²SCAN, with Bader's analysis of the density", "program": "our DFT code", "known_error": "In our tests on over 100 crystals, our DFT code's and VASP's mean charges of an element differed by 0.01 e in the median, and by about 0.3 e at most, in perchlorates, where our DFT code's match a calculation with all the electrons."}, "notes": ["Sites are numbered by element in the order of the structure's list, and are given only where an element's atoms differ by 0.05 e or more.", "A Bader charge is not an oxidation state: in a salt it's usually smaller, and in an alloy it also counts how the atoms share the space.", "Our own script averages the atoms' charges, and gives any maximum of the density on a bond between two like atoms of a non-metal or metalloid to those atoms.", "Electrons between the atoms, as in an electride, count as an atom's unless the density has a maximum there."], "structure": {"cell": {"a": 4.287, "c": 7.964}, "sites": [["Y", "1a", 0, 0, 0], ["Pd", "1b", 0, 0, 0.5], ["Ga", "2h", 0.5, 0.5, 0.1489], ["Ga", "4i", 0, 0.5, 0.3264]], "relaxed_in": "r²SCAN", "starting_structure": "a calculated one from the Open Quantum Materials Database"}, "values": {"mean_charges_e": {"Y": 1.67, "Pd": -0.95, "Ga": -0.12}, "charges_of_unlike_sites_e": {"Ga1": -0.61, "Ga2": 0.12}, "mean_basin_volumes_Å3": {"Y": 17.5, "Pd": 19.6, "Ga": 18.2}}, "ground_state": {"method": "r²SCAN", "program": "our DFT code", "energy_above_hull_meV_per_atom": 18, "magnetic_order": "none"}, "run_times": {"this_property": ["Our DFT code, r²SCAN single point with Bader charges (8 atoms, 576 k-points): 30 s on 4 vCPUs (AMD EPYC)."]}}